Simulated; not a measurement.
{"formula": "YScO3", "space_group": "Ibca", "property": "point defect", "of": {"defect": "Mg on Y's site", "site": ["Y", "8e", 0, 0.25, 0.0361]}, "method": {"name": "HSE06 supercell at one k-point, with the atoms relaxed from where r²SCAN left them after a search in PBEsol, and corrected for its size, with r²SCAN's changes of energy in a larger supercell of 160 atoms", "program": "VASP 6.6.1, with our DFT code for the band gap and the permittivities, and pydefect 0.10.1 for the correction", "known_error": "Only two deep acceptors' levels were checked, which were 0.06 and 0.13 eV deeper than measured; it binds localised holes less deeply than our study in r²SCAN, by up to 2 eV in the widest gaps; those tests had no larger supercell and no relaxation in the hybrid."}, "notes": ["This Mg has no valence electron left to give once the defect's charge is −1, so at +1 the further holes are on the host's atoms. Only the nearest neighbours are listed, so longer bonds may be left out. An element's sites are numbered in the order in which the structure lists them.", "The remaining notes are on the crystal's structure and ground state.", "The gap in r²SCAN is typically 20 to 30% too narrow, by our tests."], "caution": "Some of these results are doubtful; see the notes after them.", "values": {"host_band_gap_eV": 5.64, "stable_charges": [2, 1, -1], "transition_levels": [{"charges": "+2/+1", "above_valence_band_eV": 0.56, "below_conduction_band_eV": 5.08}, {"charges": "+1/-1", "above_valence_band_eV": 1.06, "below_conduction_band_eV": 4.57}]}, "structure": {"cell": {"a": 10.187, "b": 10.213, "c": 10.293}, "sites": [["Y", "8d", 0.25, 0.0322, 0], ["Y", "8e", 0, 0.25, 0.0361], ["Sc", "8b", 0.25, 0.25, 0.25], ["Sc", "8c", 0.4626, 0, 0.25], ["O", "16f", 0.1098, 0.1505, 0.8744], ["O", "16f", 0.1163, 0.1082, 0.1616], ["O", "16f", 0.1577, 0.1224, 0.6182]], "relaxed_in": "r²SCAN", "starting_structure": "an ordered model of a disordered alloy, made by putting other elements into a structure from the Materials Project or the Crystallography Open Database and relaxing it with the learned potential PET-OMat"}, "ground_state": {"method": "r²SCAN", "program": "our DFT code", "energy_above_hull_meV_per_atom": 38, "magnetic_order": "none"}, "notes_on_the_results": {"notes": ["Charges from +3 to −1 were calculated, in a supercell of 80 atoms whose images lie 10.2 Å apart. There, at one mean-value k-point, away from Γ, VASP relaxed 44 defect structures with PBEsol, and then, with r²SCAN, the best at each charge that the defect held. A relaxation stops, often at its first step in the second functional, once it is predicted to gain under 4 meV more in the first or 8 meV in the second, and that gain is counted. One that runs out of steps may have up to 50 meV left. The size correction (after Kumagai and Oba) uses a static permittivity of 14.6 to 17.7 by axis. Each of two sites of Y had its own search through the charges. The numbers here are for the site Y2, on which the defect costs least in r²SCAN, to within 0.05 eV, at a charge of 0.", "VASP then relaxed the perfect cell and five of the defect's structures in HSE06, on the same lattice. The perfect cell's atoms moved by up to 0.01 Å, which gained 0.01 eV, and the defect's structures were given the same moves beforehand. The valence-band top is the perfect cell's highest level, moved by r²SCAN's step from its k-point to the true top. The gap of 5.64 eV is HSE06's by our DFT code on r²SCAN's structure, plus the 0.02 eV by which relaxing widened it at the cell's k-point.", "With r²SCAN, VASP also relaxed the states that are stable or nearly so in a larger supercell, of 160 atoms whose images lie 14.4 Å apart, and corrected them likewise. That changed their energies by +0.02 eV at +1, −0.01 eV at 0 and 0.00 eV at −1. HSE06 wasn't run in that cell, and its energies at those charges are given the same changes.", "As the Fermi level rises through the gap, the defect's charge goes from +2 to +1, then −1. (+2/+1) lies 0.56 eV above the valence-band top and 5.08 eV below the conduction-band bottom. (+1/−1) lies 1.06 eV above the valence-band top and 4.57 eV below the conduction-band bottom. It takes more than one electron at once (negative U), and there the charge 0 lies 0.11 eV higher.", "Counting from the valence-band top, the study from r²SCAN's energies, in HSE06's gap of 5.62 eV on r²SCAN's structure, has (+1/0) unsettled at 0.62 eV; (0/−1) at 1.24 eV. That study's energy at a charge of 0 isn't plain r²SCAN's, whose self-interaction tends to spread a carrier. The trapped hole's energy is taken from its orbital, as calculated in the same structure without that carrier.", "At a charge of −1, it has 6 O at 2.18 to 2.21 Å, where Y had 6 O at 2.23 to 2.26 Å. At a charge of +1, it has 6 O at 2.02 to 2.25 Å, where Y had 6 O at 2.23 to 2.26 Å, and lies 0.3 Å off the site, and 2 O atoms have moved 0.7 to 0.8 Å off their sites, and two O have formed a bond of 1.49 Å. At a charge of +2, with one unpaired electron and 72% of the atoms' spin on one O, it has 5 O at 1.96 to 2.22 Å, where Y had 6 O at 2.23 to 2.26 Å (of which 1 O is now 2.71 Å away), and lies 0.5 Å off the site, and 2 O atoms have moved 0.7 to 0.8 Å off their sites, and two O have formed a bond of 1.49 Å.", "The defect's own relaxation in HSE06 gained 0.16 eV at +2, 0.03 eV at +1, 0.08 eV at 0 and 0.01 eV at −1. With self-interaction taken out, the study in r²SCAN traps a hole 1.24 eV from the valence-band top, at a charge of 0. Methods can differ by half an eV or more on such a carrier, even on one structure.", "The following capture's numbers are only for information, and aren't settled, since one of its two states isn't counted as stable. At a charge of 0 the defect can capture an electron from the conduction-band bottom, which frees 4.68 eV. The atoms then move, by 2.5 amu^½ Å in mass-weighted distance, and give 1.32 eV to phonons, so the emission peaks at 3.36 eV. Of that relaxation, 0.33 eV is the correction for the cell's size, mostly for the ions' polarisation beyond it. The motion and its forces are only those within the cell. By the forces that set off that motion, the phonons' mean energy is 52 meV, and so the Huang–Rhys factor is 26. That makes the band 0.62 eV wide at half its height in the cold, and 0.71 eV at 300 K. The two states' parabolas cross 2.1 eV up, which is the classical barrier to capture without light. Any error in HSE06's gap passes into these energies. This capture is at the level (0/−1), 0.95 eV above the valence-band top and 4.68 eV below the conduction-band bottom. That isn't among the levels above, since the state at a charge of 0 misses being stable by 0.11 eV where it comes nearest. In that state, with one unpaired electron and 69% of the atoms' spin on one O, it has 5 O at 2.05 to 2.19 Å, where Y had 6 O at 2.23 to 2.26 Å (of which 1 O is now 2.65 Å away).", "The levels on the other site are only for information, and are from r²SCAN's energies in the first supercell, counted from HSE06's valence-band top. On Y1 it costs 0.07 eV less in mid-gap, and has (+1/0) at 1.01 eV; (0/−1) at 1.08 eV.", "HSE06 often makes so wide a gap too narrow, by a few tenths of an eV or, in the widest, by over 2 eV, so levels may lie further from one edge or both than is given, and one just inside the true gap may be missed.", "The remaining notes are on the crystal's structure and ground state.", "Another structure of this formula, one from the Materials Project in space group Pnma, lies 23 meV per atom below the crystal."]}, "run_times": {"this_property": ["Our DFT code, r²SCAN single point (40 atoms, 3×3×3 k-mesh): 17 s on 4 vCPUs (AMD EPYC).", "Our DFT code, HSE06 single point with band energies (40 atoms, 16 k-points, bands at 5 k-points): 5.4 min on 16 vCPUs (Intel Xeon).", "Our DFT code, r²SCAN single point with band energies (40 atoms, 32 k-points, bands at 4 k-points): 28 s on 4 vCPUs (Intel Xeon 6975P-C).", "Our DFT code, r²SCAN DFPT Γ-point phonons, permittivity and Born charges with their ground state (40 atoms, 3×3×3 k-mesh, further k-points of its own for the field's response): 7 s on one H100 GPU.", "pydefect, finite-size charge corrections, 65 runs: 2 to 4 s each on 4 vCPUs (AMD EPYC), summing to 3.1 min.", "Its runs, timed or not, include those on the perfect crystal, and the semilocal search for the defect's structures."]}}